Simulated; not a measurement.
{"material": "amorphous C₅₅Si₃₃N₁₂ at 2.682 g/cm³", "nominal_atomic_percent": {"C": 55.0, "N": 12.0, "Si": 33.0}, "how_its_cells_were_made": "Learned potentials (NEPs) cooled 6 melts of about 100 atoms (starting temperature 3900 to 4200 K) at 8.5 to 36 K/ps, at the stated density. Of several coolings of each, the amorphous one of lowest energy was annealed by the learned potential PET-MAD. The amorphous ones were 6 from NEP89. VASP, in r²SCAN+rVV10 without spin, then relaxed each glass's atoms at 0 K. Springs hindered gas molecules from forming while it was hot. The density is an input. So fast a quench leaves far more dangling bonds than a real film has, and the composition may really crystallise or unmix.", "cell": "Number 4 of 6. One cell's values scatter about the glass's.", "atoms_in_the_cell": {"C": 55, "N": 12, "Si": 33}, "structure": {"method": "A learned potential's quench, last relaxed in r²SCAN+rVV10 by our DFT code.", "cubic_cell_side_angstrom": 10.282, "positions_angstrom": {"C": [[9.72, 0.32, 6.87], [8.73, 9.11, 2.93], [7.95, 4.68, 6.45], [9.73, 8.17, 2.98], [5.14, 7.73, 8.56], [4.18, 10.09, 10.08], [6.91, 5.81, 6.53], [2.97, 4.75, 1.84], [7.93, 8.52, 6.25], [0.38, 5.09, 3.33], [3.06, 5.58, 9.59], [8.73, 2.42, 7.41], [2.14, 3.58, 7.35], [0.45, 6.68, 0.65], [0.51, 3.59, 2.83], [4.29, 2.65, 9.36], [7.91, 3.64, 7.4], [6.14, 4.87, 8.88], [7.33, 1.44, 9.71], [8.22, 1.5, 4.86], [3.94, 2.26, 2.16], [10.03, 2.48, 0.07], [3.16, 8.09, 1.68], [4.6, 7.47, 1.3], [7.0, 2.11, 4.51], [5.12, 7.76, 5.59], [5.68, 2.44, 5.14], [6.82, 0.58, 0.41], [0.12, 1.48, 6.43], [7.0, 3.67, 8.53], [5.46, 3.05, 0.04], [5.33, 2.35, 1.51], [5.82, 4.61, 0.11], [3.53, 0.86, 2.7], [8.9, 1.53, 6.25], [5.94, 0.99, 1.48], [2.7, 7.74, 3.18], [6.7, 2.65, 9.48], [5.86, 0.11, 2.58], [1.71, 2.86, 2.85], [10.27, 3.88, 9.9], [7.21, 9.06, 7.28], [5.06, 4.75, 7.82], [3.17, 6.49, 6.76], [9.74, 10.1, 8.44], [0.78, 8.12, 5.55], [5.41, 5.33, 6.49], [8.94, 4.76, 5.41], [0.31, 5.99, 7.89], [5.58, 7.57, 2.55], [2.98, 3.3, 2.3], [4.67, 0.07, 3.48], [9.79, 4.94, 4.52], [4.47, 6.57, 6.22], [7.08, 9.41, 0.28]], "N": [[8.01, 6.05, 1.95], [2.25, 0.82, 8.18], [8.16, 7.28, 9.09], [0.75, 0.14, 3.79], [9.07, 4.81, 10.0], [3.34, 4.69, 4.61], [7.98, 3.32, 1.86], [2.05, 8.22, 8.99], [6.06, 4.64, 3.49], [1.38, 9.81, 0.52], [2.8, 1.46, 5.36], [4.69, 0.25, 7.06]], "Si": [[5.26, 8.66, 10.17], [1.87, 1.82, 6.81], [6.63, 3.07, 2.86], [4.29, 5.62, 0.74], [0.59, 4.27, 8.14], [9.53, 2.5, 1.88], [9.7, 6.46, 2.22], [2.44, 4.88, 6.06], [4.51, 1.06, 5.46], [6.74, 6.58, 8.33], [9.35, 0.63, 3.4], [3.04, 10.0, 1.18], [3.96, 0.92, 8.67], [4.42, 8.36, 3.86], [5.37, 8.94, 7.13], [3.27, 7.08, 8.51], [1.33, 9.89, 9.03], [2.05, 1.26, 3.76], [1.58, 5.12, 0.44], [7.75, 4.7, 0.85], [6.97, 7.21, 5.29], [1.68, 8.05, 0.44], [9.1, 1.55, 9.09], [5.04, 4.19, 4.82], [3.5, 4.08, 8.57], [8.13, 9.05, 8.98], [1.06, 8.66, 3.85], [6.98, 8.93, 2.18], [2.39, 5.66, 3.4], [9.68, 8.93, 6.17], [6.74, 6.23, 3.15], [9.6, 6.36, 9.38], [1.22, 6.7, 6.47]]}}, "density": {"method": "It's an input.", "g_per_cm3": 2.68}, "pressure": {"method": "The static pressure at that density, in r²SCAN+rVV10 by our DFT code.", "known_error": "It was within 1.5 GPa of VASP's in 19 films. It depends on the quench, and isn't a prediction of a deposited film's stress.", "gpa": -7.8}, "thermal_conductivity": {"method": "Calculated by the harmonic theory of Allen and Feldman, in r²SCAN+rVV10 without spin, by our plane-wave PAW DFT code. That relaxed the cell's atoms again at its volume, to 0.003 eV/Å, and found its force constants by perturbation theory, at 500 eV and the k-point (¼, ¼, ¼). They were interpolated to 4×4×4 wavevectors. The long-ranged forces of the Born charges are left out in this cell, where the filled and empty levels at that k-point, which may be a defect's, lie within 0.5 eV, and the levels there are smeared by 0.05 eV. A mode's diffusivity sums its couplings to the others by the heat flux, and we gave that sum's delta function a Gaussian's standard deviation of 1.9 meV, which is four spacings of the lower half of the modes. The modes have Bose–Einstein statistics, and the structure is frozen at every temperature. Anharmonicity, the long free paths of sound waves, any electrons' heat and a film's interfaces are left out.", "known_error": "It failed its check, and can read far too low. For 17 films of silicon nitride, silicon and carbon at room temperature, it gave a median 0.7 of the measured value, and 0.4 to 1.0 for eight in ten. It told them apart no better than one constant does. Hydrogenated silicon came out at a third of the measured value, and a bulk diamond-like carbon at under a tenth. Three carbon films read 0.8 to 1.5 at room temperature, and 0.4 to 0.9 at 100 K.", "cautions": ["Some of these results are doubtful; see the notes after them."], "at_300_k_w_per_m_k": 1.24, "along_x_y_and_z_at_300_k_w_per_m_k": [1.31, 1.22, 1.17], "by_temperature_w_per_m_k": {"100 K": 0.472, "150 K": 0.765, "200 K": 0.98, "250 K": 1.13, "300 K": 1.24, "400 K": 1.37, "500 K": 1.44, "600 K": 1.49}, "notes_on_the_results": {"cautions": ["In this cell, halving or doubling the Gaussian changes the value at 100 K by 23%."]}}, "run_times": ["r²SCAN+rVV10 relaxation, perturbation theory and Allen–Feldman sums in our DFT code (100 atoms): 466 s on 16 vCPUs (AMD EPYC)."]}